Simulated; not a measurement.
{"formula": "MnZr2N3", "space_group": "Immm", "property": "Bader charges", "method": {"name": "r²SCAN, with Bader's analysis of the density", "program": "our DFT code", "known_error": "In our tests on over 100 crystals, our DFT code's and VASP's mean charges of an element differed by 0.01 e in the median, and by about 0.3 e at most, in perchlorates, where our DFT code's match a calculation with all the electrons."}, "notes": ["Sites are numbered by element in the order of the structure's list, and are given only where an element's atoms differ by 0.05 e or more.", "A Bader charge is not an oxidation state: in a salt it's usually smaller, and in an alloy it also counts how the atoms share the space.", "Our own script averages the atoms' charges, and gives any maximum of the density on a bond between two like atoms of a non-metal or metalloid to those atoms.", "Electrons between the atoms, as in an electride, count as an atom's unless the density has a maximum there.", "The remaining notes are on the crystal's structure and ground state.", "r²SCAN can give a metal moments that are too large, or that the real one lacks, and can choose the wrong order."], "caution": "The crystal's structure or ground state is in some doubt; see the notes after the results.", "values": {"mean_charges_e": {"Mn": 0.9, "Zr": 2.17, "N": -1.75}, "charges_of_unlike_sites_e": {"N1": -1.68, "N2": -1.78}, "mean_basin_volumes_Å3": {"Mn": 10.1, "Zr": 11.1, "N": 11.4}}, "structure": {"cell": {"a": 3.118, "b": 3.587, "c": 11.881}, "sites": [["Mn", "2a", 0, 0, 0], ["Zr", "4i", 0, 0, 0.3518], ["N", "2d", 0.5, 0, 0.5], ["N", "4i", 0, 0, 0.169]], "relaxed_in": "r²SCAN", "starting_structure": "a calculated one, made by putting other elements into a structure from the Materials Project or the Crystallography Open Database and relaxing it with the learned potential PET-OMat"}, "ground_state": {"method": "r²SCAN", "program": "our DFT code", "energy_above_hull_meV_per_atom": 70, "magnetic_order": "antiferromagnetic"}, "notes_on_the_results": {"notes": ["The remaining notes are on the crystal's structure and ground state.", "Against the structure on which the magnetic orders were first compared, the lowest one's relaxation strains the crystal by up to 1.7%."]}, "run_times": {"this_property": ["Our DFT code, r²SCAN single point with Bader charges (12 atoms, 756 k-points, spin-polarised): 35 s on 16 vCPUs (AMD EPYC)."]}}